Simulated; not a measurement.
{"series": "Pt(CH2CHCH2)2* → Pt(CH2CHCH2)(CH2CHCH)* + H* on PtSi(011)", "what_changes": "the layer that covers the face", "about": "These values are gathered from the members' own records, and the series may have further members that aren't given here. A pair of members is compared in the methods that have both. The methods disagree on it if two put it in opposite orders, each by more than any stated margin, and it's otherwise too close to tell if one is within that margin. Signs are counted likewise. A percentage is null where the mean size is within the margin. Agreement between methods doesn't show that they're right.", "quantities": [{"quantity": "the top above the free molecule, in eV", "methods_and_checks": ["Plane-wave PAW DFT. rev-vdW-DF2 made the structures and vibrations, from starts that learned potentials proposed, and r²SCAN+rVV10, optB88-vdW and RPBE are single points on those structures. optB88-vdW is close kin to rev-vdW-DF2, so their agreement shows little. RPBE has no dispersion, so it binds large fragments too weakly, to the slab and to each other. A star marks what is adsorbed. Energies are electronic, with no zero-point energy unless they say so. PET-MAD ran with D3 dispersion. A covered cell keeps its whole layer, and no barrier to getting through that is counted. Against 15 barriers of small molecules on Ru, Rh, Ir and NiAl, derived from measurements (three are those of functionals that match molecular beams, one of them RPBE), the mean absolute error was 0.41 eV (46% of the mean size) in rev-vdW-DF2, 0.50 (55%) in r²SCAN+rVV10, 0.35 (39%) in optB88-vdW and 0.16 (18%) in RPBE. On average rev-vdW-DF2 put the 7 from the gas 0.56 eV (77%) too low, the 5 splittings on the surface 0.29 eV (31%) too low and the 3 recombinations 0.28 eV (22%) too high. In rev-vdW-DF2, 29 differences between them of over 0.2 eV (0.87 on average) were 58% off, and 86% had the right sign. So rev-vdW-DF2 missed our pass mark (0.2 eV and 25%, with differences under 50% off and 85% right in sign). RPBE met it. Trends between faces are barely tested. No measured case had a halogen, a precursor or a large ligand, or was on Mo or a silicide. That check is of clean faces. Among spectators only two values were checked, water's binding among O on Ru and CO's barrier to burning among O on Rh (with 0.44 of a layer, against the measured 0.5), and the mean absolute error was 0.18 eV (20% of the mean size) in rev-vdW-DF2, 0.33 (37%) in r²SCAN+rVV10, 0.18 (21%) in optB88-vdW and 0.27 (30%) in RPBE. These are too few for a pass."], "members": [{"member": "none", "rev-vdW-DF2": -2.91, "r²SCAN+rVV10": -3.45, "optB88-vdW": -2.9, "RPBE": -1.46}, {"member": "H*, 4 in the cell, or 2.5 a nm²", "note": "Its own record lists doubts.", "rev-vdW-DF2": -2.86, "r²SCAN+rVV10": -3.38, "optB88-vdW": -2.85, "RPBE": -1.41}, {"member": "CH2CHCH2*, 6 in the cell, or 3.8 a nm²", "note": "Its own record lists doubts. ", "rev-vdW-DF2": -0.64, "r²SCAN+rVV10": -0.77, "optB88-vdW": -1.04, "RPBE": 1.27}, {"member": "CH3*, 6 in the cell, or 3.8 a nm²", "note": "Its own record lists doubts. ", "rev-vdW-DF2": -0.92, "r²SCAN+rVV10": -1.26, "optB88-vdW": -0.94, "RPBE": 1.12}, {"member": "N(CH3)2*, 6 in the cell, or 3.8 a nm²", "r²SCAN+rVV10": -0.85, "optB88-vdW": -0.46, "RPBE": 2.78}, {"member": "Cl*, 9 in the cell, or 5.7 a nm²", "note": "Its own record lists doubts. ", "rev-vdW-DF2": 0.29, "r²SCAN+rVV10": 0.2, "optB88-vdW": 0.18, "RPBE": 3.12}, {"member": "I*, 9 in the cell, or 5.7 a nm²", "note": "On the lowest proposed path DFT couldn't converge this step's saddle, so the barrier is only an estimate, which may be too high or too low. Its own record lists doubts.", "rev-vdW-DF2": 0.32, "r²SCAN+rVV10": 0.22, "optB88-vdW": 0.41, "RPBE": 3.62}, {"member": "Si*, 25 in the cell, or 15.8 a nm²", "note": "Its own record lists doubts. ", "rev-vdW-DF2": -1.52, "r²SCAN+rVV10": -1.81, "optB88-vdW": -1.81, "RPBE": -0.02}, {"member": "Pt*, 28 in the cell, or 17.7 a nm²", "note": "Its own record lists doubts.", "r²SCAN+rVV10": -2.31, "optB88-vdW": -1.95, "RPBE": -0.07}]}]}